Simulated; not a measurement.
{"formula": "Cs3NaV2Cl9", "space_group": "C2/m", "property": "band gap", "method": {"name": "HSE06, without phonons or spin–orbit coupling", "program": "dft", "known_error": "In our tests on 44 magnetic insulators of 3d metals, HSE06 missed the measured gap, mostly an edge of absorption, by 0.7 eV on average, and was usually too wide."}, "notes": ["Whether the gap is direct is judged in the zone of the magnetic cell, which is twice as large as the crystal's primitive cell and folds its bands.", "HSE06 can hold up moments and open a false gap in a compound that is really a metal, as many with one d electron or a mixed valence are.", "The remaining notes are on the crystal's structure and ground state.", "r²SCAN+U+rVV10 can choose the wrong magnetic order, or give one to a crystal that really has none.", "With a U, an order of the d orbitals can distort a crystal far more than it really does."], "caution": "Some of these results are doubtful; see the notes after them.", "values": {"band_gap_eV": 0.54, "gap_type": "direct", "least_direct_gap_eV": 0.54, "sizes_of_the_largest_moments_within_atomic_spheres_μB": {"V": 2.37}}, "structure": {"cell": {"a": 12.377, "b": 7.21, "c": 8.852, "beta": 90.42}, "sites": [["Cs", "2a", 0, 0, 0], ["Cs", "4i", 0.3322, 0, 0.3408], ["Na", "2c", 0, 0, 0.5], ["V", "4i", 0.3353, 0, 0.8373], ["Cl", "2b", 0, 0.5, 0], ["Cl", "4e", 0.25, 0.25, 0], ["Cl", "4i", 0.176, 0, 0.6847], ["Cl", "8j", 0.0866, 0.2625, 0.3172]], "relaxed_in": "r²SCAN+U+rVV10 (U = 1 eV on V)", "starting_structure": "a calculated one from the Alexandria database"}, "ground_state": {"method": "r²SCAN+U+rVV10", "program": "dft", "energy_above_hull_meV_per_atom": 33, "band_gap_eV": 0.17, "magnetic_order": "antiferromagnetic"}, "notes_on_the_results": {"notes": ["Those differ slightly, which adds to the error of any difference between the runs, and can by itself fail a check.", "HSE06 was started in more than one way, since it can stay in whichever state of an open shell it begins with.", "The run that is given began from a filling of the orbitals that a search in PBEsol+U had found, with a U on the d or f orbitals in its semilocal first stage alone.", "It ends 0.4 meV per atom below the state that HSE06 reaches from r²SCAN+U+rVV10's moments alone, on the same structure.", "Its orbitals have less symmetry than the structure, which wasn't relaxed in that state.", "A distortion would probably widen the gap, and an edge may lie at only some of the k-points that the structure makes equivalent.", "Another state of the electrons lies only 0.4 meV per atom above this one in HSE06, and has a gap of about 0.3 eV, so the result hangs on a very small difference in energy.", "The remaining notes are on the crystal's structure and ground state.", "The crystal's relaxation began in space group P-3m1 with 15 atoms in the primitive cell, and didn't keep that symmetry."]}, "run_times": {"this_property": ["HSE06 single point with band energies, 2 runs (30 atoms, 12 k-points, bands at 4 k-points, spin-polarised): 1.9 to 3.6 min each on 32 vCPUs (Intel Xeon).", "PBEsol+U single point, 2 runs (30 atoms, 4 k-points, spin-polarised): 11 to 20 s each on 4 vCPUs (Intel Xeon).", "PBEsol+U search for the lowest filling of the orbitals (30 atoms, 4 k-points, spin-polarised, light settings): 8.3 min on 4 vCPUs (Intel Xeon).", "HSE06 single point with band energies, 2 runs (30 atoms, 12 k-points, spin-polarised): 87 min (bands at 7 k-points) and 1.9 h (bands at 2 k-points) on 32 vCPUs (Intel Xeon).", "Together these used 110 vCPU-hours."]}}